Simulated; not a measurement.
{"formula": "InAlAs2", "space_group": "R3m", "property": "a calculation that gave no result", "of": {"calculation": "a search for hops in a learned potential", "settings": {"ion": "As", "by": "interstitial"}}, "method": {"name": "a search for hops in a learned potential, for the crystal as relaxed in r²SCAN+rVV10", "program": "UPET 0.3.1, and the DFT code"}, "caution": "The crystal's structure or ground state is in some doubt; see the notes after the results.", "structure": {"cell": {"a": 4.149, "c": 20.368}, "sites": [["In", "3a", 0, 0, 0], ["Al", "3a", 0, 0, 0.4989], ["As", "3a", 0, 0, 0.1293], ["As", "3a", 0, 0, 0.6186]], "relaxed_in": "r²SCAN+rVV10", "starting_structure": "a guess, made by putting other elements into another crystal's structure, and relaxing or resizing it with learned potentials"}, "ground_state": {"method": "r²SCAN+rVV10", "program": "dft", "energy_above_hull_meV_per_atom": 25, "magnetic_order": "none"}, "notes_on_the_results": {"notes": ["No barrier is given for interstitial As, since the learned potential PET-MAD lets the extra As bond to another, as a neutral atom would and an ion wouldn't, so it may have missed the ion's own hops. So DFT had no sound path to calculate. The search ran in the learned potential PET-MAD, in a supercell of 64 atoms that repeats every 11.7 Å, with the crystal's lattice held. The interstitial and its saddles were then relaxed again in a cell of 256 atoms (20.3 Å), whose energies are given. The potential has no notion of charge. The interstitial can rest in several forms. Form A is a pair of As atoms 2.38 Å apart that share one As1 site. Form B, which is 0.22 eV higher, is at (0.07, 0.41, 0.51), with 1 Al at 2.32 Å and 2 As at 2.37 to 2.59 Å. Form C, which is 0.28 eV higher, is a pair of As atoms 2.39 Å apart that share one As1 site. Form D, which is 0.40 eV higher, is at (0.07, 0.15, 0.43), with 1 Al at 2.30 Å and 2 As at 2.49 Å. Energies are counted from the interstitial's lowest form. The interstitial's lowest hops are one from form A to form B, in which 2 atoms move together, by 1.30 and 1.28 Å, with its saddle at 0.36 eV; one from form A to form A, of 1.82 Å along a, at 0.41 eV; one from form B to form C, in which 2 atoms move, but not in step, by 1.33 and 1.28 Å, at 0.43 eV; one from form A to form C, of 1.75 Å along ⟨2 −2 1⟩, at 0.44 eV; one from form A to form D, in which 2 atoms move together, by 1.90 and 1.28 Å, at 0.51 eV. Of 40 candidate hops, 28 were followed to a saddle, and 18 of those proved to be several hops in a row. The search dropped 10 of the 40 beforehand, for lying over about 5 eV halfway or for sliding to another resting place. As the potential relaxes them, without DFT, the hops that it followed to a saddle cross the crystal in the ab plane at 0.51 eV. That figure doesn't count as a value. Every barrier, place, length and energy here, but the perfect crystal's, comes from structures that the learned potential relaxed and DFT didn't. In the supercell the potential has 0.54 eV for the saddle that limits its own easiest path, and on the same structures, with no atom moved, a second potential, PET-OMat, has 0.48 eV.", "The remaining notes are on the crystal's structure and ground state.", "The crystal lies 25 meV per atom above another structure of this formula, one from Alexandria in space group I-42d.", "At its size, the gap in r²SCAN+rVV10 is typically 20 to 40% too narrow, by our tests, and can be under half the real one."]}, "run_times": {"this_calculation": ["The learned potential PET-MAD, relaxations and nudged elastic bands for an interstitial's hops, then single points of the smaller cell in PET-OMat (65 atoms, at least 28 paths, minima and saddles relaxed again with 257 atoms): 2.2 h on 16 vCPUs (AMD EPYC)."]}}